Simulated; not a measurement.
{"formula": "Zr11Os4", "space_group": "Fm-3m", "property": "Mössbauer parameters", "of": {"nucleus": "189Os"}, "method": {"name": "r²SCAN", "program": "dft", "known_error": "These runs use the DFT code's usual PAW data, as the ground state did."}, "notes": ["The parameters are for atoms at rest. Velocities are for the γ ray of 36.2 keV. The coupling is eQVzz, for the ground level's tabulated quadrupole moment Q of +860 mb (Stone, IAEA, INDC(NDS)-0833, 2021). A site's number counts its element's sites in the structure's order.", "The hyperfine field rests on the calculated magnetic order, leaves out its orbital and dipolar parts, which can be as large, and isn't given as a value. It has hardly been tested at this nucleus, and may be several times off.", "The isomer shift is against a source of ¹⁸⁹Ir, from the density at the nucleus by a straight line that is fitted to the measured shifts of 5 sites. So few sites, none of them in an alloy, make the known error itself unsure, and three of them are complex ions, which we calculated in salts of our own choice. We haven't compared this nucleus's calculated couplings with measured ones.", "Spin–orbit coupling is left out, which can move the gradients at and beside Os. In our tests it moved some heavy elements' by next to nothing, and Bi's in Bi₂Se₃ by over half.", "The gradients are those of the magnetic state, whose order, uneven filling of the orbitals or slight distortion can give a site a gradient or an asymmetry that the structure's symmetry forbids.", "Where the asymmetry is near 1, the signs and Vzz's axis say little."], "caution": "The crystal's structure or ground state is in some doubt; see the notes after the results.", "structure": {"cell": {"a": 13.474}, "sites": [["Zr", "24e", 0.2, 0, 0], ["Zr", "32f", 0.163, 0.163, 0.163], ["Zr", "32f", 0.3833, 0.3833, 0.3833], ["Os", "4a", 0, 0, 0], ["Os", "4b", 0.5, 0.5, 0.5], ["Os", "24d", 0, 0.25, 0.25]], "relaxed_in": "r²SCAN", "starting_structure": "a calculated one from the Materials Project"}, "values": {"sites": {"Os1": {"isomer_shift_mm_per_s": -2.47, "quadrupole_coupling_mm_per_s": 0, "contact_hyperfine_field_T": null}, "Os2": {"isomer_shift_mm_per_s": -2.9, "quadrupole_coupling_mm_per_s": 0, "contact_hyperfine_field_T": null}, "Os3": {"isomer_shift_mm_per_s": -1.56, "quadrupole_coupling_mm_per_s": -19.82, "Vzz_1e21_V_per_m2": -27.8, "asymmetry": 0.84, "Vzz_axis": "along ⟨110⟩", "contact_hyperfine_field_T": null}}, "mean_isomer_shift_mm_per_s": -1.84}, "ground_state": {"method": "r²SCAN", "program": "dft", "energy_above_hull_meV_per_atom": 6, "magnetic_order": "ferrimagnetic", "kind_of_order_is_decided_in_this_method": false}, "notes_on_the_results": {"notes": ["At Os1 the calculation gives a contact hyperfine field of size 4.4 T.", "At Os2 the calculation gives a contact hyperfine field of size 3.2 T.", "At Os3 the calculation gives a contact hyperfine field of size 1.1 T.", "By Löwdin's projections in the DFT code, Os1's d orbitals hold 7.01 electrons; Os2's d orbitals hold 7.15 electrons; Os3's d orbitals hold 7.07 electrons, and dxy + dx²−y² − (dxz + dyz)/2 − dz² is 0.00, with z along the axis of Vzz. These counts move charge from anions to cations, so they compare only between sites with like neighbours, and to about 0.03 electron. A positive imbalance makes Vzz more positive, but uneven p orbitals, which aren't counted, often outweigh it.", "The remaining notes are on the crystal's structure and ground state.", "The magnetic order is undecided, since the lowest states are too close to rank with confidence. DFT often gives a metal weak moments that the real one lacks, so this one's may not be real."]}, "run_times": {"this_property": ["r²SCAN single point with electric field gradients (30 atoms, 6×6×6 k-mesh, spin-polarised): 22 min on 4 vCPUs (Intel Xeon).", "r²SCAN single point with electric field gradients on a coarser k-mesh as a check (30 atoms, 5×5×5 k-mesh, spin-polarised): 7.7 min on 4 vCPUs (Intel Xeon).", "r²SCAN single point (30 atoms, 6×6×6 k-mesh, spin-polarised): 73 s on 16 vCPUs (AMD EPYC).", "Together these used 2.3 vCPU-hours."]}}